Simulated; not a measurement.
{"formula": "HgCd2Se3", "space_group": "Cc", "property": "point defect", "of": {"defect": "interstitial Cd"}, "method": {"name": "r²SCAN+rVV10 supercell at one k-point, searched from several starting structures in PBEsol, corrected for its size, and set against HSE06's band edges", "program": "VASP 6.6.1, with our DFT code for the band edges and the permittivity, and pydefect 0.10.1 for the correction", "known_error": "This sort of defect wasn't checked systematically, but donors' levels deeper than 0.1 eV were 0.4 eV from measured ones on average, and anion vacancies' 0.6 eV; formation energies were 0.5 eV off for Schottky and Frenkel pairs, nearly all in halides, and a like calculation of neutral oxygen vacancies was 0.8 eV off."}, "notes": ["Only its likeliest places were calculated, so a lower one may have been missed. Only the nearest neighbours are listed, so longer bonds may be left out.", "The remaining notes are on the crystal's structure and ground state.", "With spin–orbit coupling a gap in r²SCAN+rVV10 is usually too narrow, so it needn't be nearer the real one than the gap without."], "caution": "Some of these results are doubtful; see the notes after them.", "structure": {"cell": {"a": 7.488, "b": 12.97, "c": 7.495, "beta": 109.52}, "sites": [["Hg", "4a", 0, 0.0839, 0], ["Cd", "4a", 0.0005, 0.25, 0.5007], ["Cd", "4a", 0.4986, 0.083, 0.5007], ["Se", "4a", 0.3732, 0.4159, 0.1234], ["Se", "4a", 0.3744, 0.2486, 0.627], ["Se", "4a", 0.3773, 0.0836, 0.127]], "relaxed_in": "r²SCAN+rVV10", "starting_structure": "a calculated one from the Alexandria database"}, "values": {"host_band_gap_eV": 0.94, "stable_charges": [2, 1, 0], "further_charges_may_be_stable": true, "transition_levels": [{"charges": "+2/+1", "above_valence_band_eV": 0.91, "below_conduction_band_eV": 0.02, "kind": "shallow donor"}, {"charges": "+1/0", "above_valence_band_eV": 0.93, "below_conduction_band_eV": 0.01, "kind": "shallow donor"}], "formation_energy_with_fermi_level_at_valence_band_top_eV": {"+2": -0.24, "+1": 0.67, "0": 1.6}, "formation_energy_with_fermi_level_in_mid_gap_eV": 0.7, "growth_for_these_energies": {"favours_the_defect": "most", "chemical_potentials_from_elements_at_0_K_eV": {"Cd": -0.95}, "in_equilibrium_with": ["the phases into which the crystal would decompose, in its place", "elemental Hg", "solid CdSe from the Materials Project"]}, "opposite_growth": {"chemical_potentials_from_elements_at_0_K_eV": {"Cd": -1.45}, "in_equilibrium_with": ["the phases into which the crystal would decompose, in its place", "elemental Se", "solid HgSe from the Materials Project"], "adds_to_formation_energy_eV": 0.51}}, "ground_state": {"method": "r²SCAN+rVV10", "program": "our DFT code", "energy_above_hull_meV_per_atom": 12, "magnetic_order": "none"}, "notes_on_the_results": {"notes": ["Charges from +2 to 0 were calculated, in a supercell of 48 atoms whose images lie 11.4 Å apart. There, at one mean-value k-point, away from Γ, VASP relaxed six defect structures with PBEsol, and then, with r²SCAN+rVV10, the best at each charge that the defect held. A relaxation stops, often at its first step in the second functional, once it is predicted to gain under 4 meV more in the first or 8 meV in the second, and that gain is counted. One that runs out of steps may have up to 50 meV left. The size correction (after Kumagai and Oba) uses a static permittivity of 12.6 to 13.7 by axis, from our DFT code's perturbation theory with r²SCAN. That functional gives this crystal a direct gap of only 0.48 eV, so the permittivity is a rough one, from a coarse k-mesh that avoids the points of high symmetry.", "Aligned by the mean electrostatic potential, HSE06's valence-band top lies 0.25 eV below r²SCAN+rVV10's, and its conduction-band bottom 0.26 eV above r²SCAN+rVV10's, whose gap is 0.42 eV with the supercell's settings. These values leave out spin–orbit coupling, which narrows the ground state's gap by 0.10 eV. Unless it is said below, a deep level stays put while those edges move, so its depth changes by that edge's shift.", "The level (+2/+1) is shallow: no deeper state of its electron was found by a search that began in PBEsol, and a hydrogen-like model with a calculated band mass of 0.076 free-electron masses binds it by roughly 0.024 eV. The level (+1/0) is shallow: no deeper state of its electron was found by a search that began in PBEsol, and a hydrogen-like model with a calculated band mass of 0.076 free-electron masses binds it by under 0.01 eV.", "At a charge of +2, it has 4 Se at 2.66 to 2.70 Å, 4 Cd at 3.19 to 3.23 Å and 1 Hg at 3.21 Å.", "These energies put the crystal 12 meV per atom above its competing phases of other formulas, which is within the functional's error, so it is taken as level with them, which narrows the chemical potentials' range or fixes them. From its element at 0 K, whatever else that would form, it costs 0.95 eV less.", "No run was made at a negative charge, since the search stops where PBEsol shows no level of the defect's own for more electrons, so such a state isn't ruled out.", "With the Fermi level less than 0.12 eV above the valence-band top its energy is below zero, so it would form until it had pushed the Fermi level back.", "The remaining notes are on the crystal's structure and ground state.", "In r²SCAN+rVV10, a gap as narrow as this crystal's is often half the real one, or less."]}, "run_times": {"this_property": ["Our DFT code, r²SCAN single point, 2 runs (12 atoms): 16 s (3×3×3 k-mesh) and 46 s (5×5×5 k-mesh) on 4 vCPUs (AMD EPYC).", "Our DFT code, r²SCAN single point with band energies (12 atoms, 84 k-points, bands at 136 k-points): 34 s on 16 vCPUs (AMD EPYC).", "Our DFT code, r²SCAN single point with band energies, 2 runs (12 atoms): 28 s (63 k-points, bands at 4 k-points) and 34 s (84 k-points, bands at 5 k-points) on 4 vCPUs (AMD EPYC).", "Our DFT code, HSE06 single point (12 atoms, 60 k-points): 2.1 min on 32 vCPUs (AMD EPYC).", "Our DFT code, r²SCAN DFPT permittivity and Born charges with their ground state (12 atoms, 3×3×3 k-mesh): 4.6 min on 16 vCPUs (AMD EPYC).", "Our DFT code, r²SCAN DFPT Γ-point phonons with their ground state (12 atoms, 3×3×3 k-mesh): 34 min on 16 vCPUs (AMD EPYC).", "pydefect, finite-size charge corrections, 5 runs: 2 to 3 s each on 4 vCPUs (AMD EPYC), summing to 12 s.", "Its runs, timed or not, include those on the perfect crystal, and any on an element, but not those behind its hull of competing phases."]}}